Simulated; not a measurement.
{"formula": "Yb2ZnSe4", "space_group": "Fd-3m", "property": "band gap", "method": {"name": "HSE06, without phonons or spin–orbit coupling", "program": "dft", "known_error": "We have no test on such magnets, and in our tests on 44 magnetic insulators of 3d metals HSE06 missed the measured gap by 0.7 eV on average."}, "notes": ["Whether the gap is direct is judged in the zone of the magnetic cell, which is twice as large as the crystal's primitive cell and folds its bands.", "HSE06 with spin–orbit coupling isn't set up here for magnets.", "Spin–orbit coupling, which is left out, splits a partly filled f shell, and may change this gap markedly.", "The remaining notes are on the crystal's structure and ground state.", "A real form can lie above another if it is made at high pressure or temperature. DFT can also misrank two forms, as r²SCAN puts rutile above anatase, and hcp Co above bcc.", "r²SCAN binds trivalent Yb too weakly, by about 0.6 eV for each Yb atom beyond its usual error, and divalent YbCl₂ by 0.4, in our tests against measurement. It also puts Yb's filled 4f levels too high, which narrows the gap of a compound of divalent Yb or closes it.", "r²SCAN+rVV10 can give a metal moments that are too large, or that the real one lacks, and can choose the wrong order."], "caution": "The crystal's structure or ground state is in some doubt; see the notes after the results.", "structure": {"origin_choice": 2, "cell": {"a": 11.292}, "sites": [["Yb", "16c", 0, 0, 0], ["Zn", "8b", 0.375, 0.375, 0.375], ["Se", "32e", 0.2492, 0.2492, 0.2492]], "relaxed_in": "r²SCAN+rVV10", "starting_structure": "a calculated one from the Materials Project"}, "values": {"band_gap_eV": 1.18, "gap_type": "direct", "least_direct_gap_eV": 1.18, "band_gap_with_spin_orbit_eV": null, "sizes_of_the_largest_moments_within_atomic_spheres_μB": {"Yb": 0.97}}, "ground_state": {"method": "r²SCAN+rVV10", "program": "dft", "energy_above_hull_meV_per_atom": 95, "band_gap_eV": 0.0, "band_gap_with_spin_orbit_eV": 0.0, "magnetic_order": "antiferromagnetic"}, "notes_on_the_results": {"notes": ["The structure was relaxed as a metal's, since r²SCAN+rVV10 leaves it no gap.", "The remaining notes are on the crystal's structure and ground state.", "Another structure of this formula, one built by analogy with a form of Yb₂ZnS₄, in space group Pnma, lies 10 meV per atom below the crystal.", "With an open 4f shell on Yb, the crystal may really have a gap: in our tests r²SCAN left none in NaYbS₂, to which HSE06 gave 2.2 eV.", "Spin–orbit coupling takes the ground state's density of states at the Fermi level from 0.38 to 0.55 per eV per atom. So large a change may come from a sharp peak, and is then unreliable."]}, "run_times": {"this_property": ["HSE06 single point with band energies, 2 runs (28 atoms, 8 k-points, spin-polarised): 24 min (bands at 3 k-points) and 25 min (bands at 4 k-points) on 32 vCPUs (AMD EPYC)."]}}